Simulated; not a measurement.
{"step": "Si(CH3)(N(C(CH3)(NCH(CH3)2))(CH(CH3)2))* → SiN(C(CH3)(NCH(CH3)2))(CH(CH3)2)* + CH3*", "face": "Cu(111)", "about": "Part of a network of reactions for the thermal atomic layer deposition of Cu on itself. The slab was cut from the crystal at rev-vdW-DF2's lattice (a = 3.608 Å), and is 6.2 Å thick, with its lowest 50% of atoms held. In rev-vdW-DF2's tests of this slab with Cl, CO and an adatom, a finer k-mesh than the energies' moved an energy of adsorption by up to 0.02 eV (1.4%), a wider cell (where the site was the same) by 0.03 eV (2.2%), and more held layers by 0.04 eV (3.0%), where the percentages are of those energies' mean size.", "method": "Plane-wave PAW DFT in our DFT code. rev-vdW-DF2 made the structures and vibrations, from starts that learned potentials proposed, and r²SCAN+rVV10, optB88-vdW and RPBE are single points on those structures. optB88-vdW is close kin to rev-vdW-DF2, so their agreement shows little, and RPBE has no dispersion, so it binds large fragments too weakly. A star marks what is adsorbed. Each fragment is alone in its cell on a clean face, where a film that grows is crowded and rough. Energies are electronic, with no zero-point energy unless they say so. The slab is Cu100, with its lowest 50 atoms held, in a cell of 1.41 nm² by 27.5 Å, with a dipole correction. Its k-mesh is 2×2 shifted for structures and 3×3 shifted for energies, which are extrapolated from a Gaussian smearing of 0.2 eV. Each energy had a search for lower electronic states. rev-vdW-DF2's also tested for a magnet, and the other methods have spin only where it found one. Wavenumbers are with the slab held still, so by the reduced mass the stretch of a bond to one of its atoms is too low, by up to about half where that atom is much the lighter. Reactants and products are each at their lowest found, and apart, from runs that aren't among those timed here. Atoms count as bonded within 1.22 times the sum of their covalent radii plus 0.1 Å, and hollows of different stacking aren't told apart.", "search": "The learned potential PET-MAD began 18 scans and 40 guesses with the bonds half made, and refined the lowest, which it also tried at 24 other places. Another learned potential climbed from 32 copies of the lowest tops. DFT tried 3 of the lowest paths, and a lower one may exist. Moves between sites and conformers are taken to be faster than the step. One calculator jumped between all these structures, which is the likely cause of any warning on its trajectory's energy.", "known_errors": ["Against 15 barriers of small molecules on Ru, Rh, Ir and NiAl, derived from measurements (three are those of functionals that match molecular beams, one of them RPBE), the mean absolute error was 0.41 eV (46% of the mean size) in rev-vdW-DF2, 0.50 (55%) in r²SCAN+rVV10, 0.35 (39%) in optB88-vdW and 0.16 (18%) in RPBE. On average rev-vdW-DF2 put the 7 from the gas 0.56 eV (77%) too low, the 5 splittings on the surface 0.29 eV (31%) too low and the 3 recombinations 0.28 eV (22%) too high. In rev-vdW-DF2, 29 differences between them of over 0.2 eV (0.87 on average) were 58% off, and 86% had the right sign. So rev-vdW-DF2 missed our pass mark (0.2 eV and 25%, with differences under 50% off and 85% right in sign). RPBE met it. Trends between faces are barely tested. No measured case had a halogen, a precursor or a large ligand, or was on Mo or a silicide.", "A random 162 steps were searched again on PET-MAD alone, about three times as hard and from another seed. In rev-vdW-DF2 its top was over 0.1 eV lower (about 14% of a typical barrier) in 24, and that much higher in 11. Only 10 of the lower ones were converged saddles that lead to the products, and those were at most 0.5 eV lower.", "As a test of the program alone, VASP made r²SCAN+rVV10 single points on the same structures for 1099 steps of smaller fragments without spin. Its barriers differed from our DFT code's by a mean 0.004 eV (0.6% of their mean size), and by at most 0.03."], "outcome": "The top is a saddle that was converged on DFT's forces, with a negative curvature along its mode. DFT relaxations from its two sides gave the structures before and after it. Those could stop at 0.05 eV/Å, so either may be a shelf and no true minimum.", "top_above_the_reactants_eV": {"rev-vdW-DF2": 1.23, "r²SCAN+rVV10": 1.21, "optB88-vdW": 1.27, "RPBE": 1.23, "range": "0.06 eV, 5% of their mean size (0.06 eV without RPBE)"}, "reaction_energy_eV": {"rev-vdW-DF2": 0.67, "r²SCAN+rVV10": 0.51, "optB88-vdW": 0.77, "RPBE": 0.54, "range": "0.26 eV, 42% of their mean size (0.26 eV without RPBE)", "signs": "agree"}, "rates": {"about": "By transition-state theory, at kT/h over the highest in free energy of the top and the two sides, with no tunnelling, diffusion or count of equivalent paths. Where two fragments meet, a constant is per site, and is to be multiplied by both coverages. The adsorbate's atoms vibrate harmonically on a rigid slab, with imaginary modes and those under 50 cm⁻¹ raised to that, which understates the entropy of what is loosely bound.", "°C": [200, 300, 400], "forward": {"rev-vdW-DF2_zero_point_change_to_the_top_eV": -0.02, "rev-vdW-DF2_prefactor_over_the_top_at_300_°C_per_s": "2.7e+12", "log10_rate_constant_per_s": {"rev-vdW-DF2": [-0.5, 1.8, 3.4], "r²SCAN+rVV10": [-0.3, 2.0, 3.5], "optB88-vdW": [-1.0, 1.4, 3.1], "RPBE": [-0.5, 1.8, 3.4], "range": [0.7, 0.6, 0.4], "range_without_RPBE": [0.7, 0.6, 0.4]}}, "backward": {"rev-vdW-DF2_zero_point_change_to_the_top_eV": 0.01, "rev-vdW-DF2_prefactor_over_the_top_at_300_°C_per_s": "4.2e+12", "log10_rate_constant_per_s": {"rev-vdW-DF2": [6.6, 7.7, 8.4], "r²SCAN+rVV10": [5.0, 6.4, 7.3], "optB88-vdW": [7.1, 8.1, 8.8], "RPBE": [5.2, 6.5, 7.4], "range": [2.1, 1.7, 1.5], "range_without_RPBE": [2.1, 1.7, 1.5]}}}, "in_rev-vdW-DF2": {"apart": {"Si(CH3)(N(C(CH3)(NCH(CH3)2))(CH(CH3)2))*": "Si to 3 Cu; N to 1 Cu", "CH3*": "C to 3 Cu", "SiN(C(CH3)(NCH(CH3)2))(CH(CH3)2)*": "N to 1 Cu; Si to 4 Cu"}, "along_the_path": {"before": {"eV_against_the_top_on_the_structures_mesh": -1.09, "parting_C1–Si5_Å": 1.9, "bonded": "Si to 4 Cu; N to 1 Cu"}, "top": {"eV_against_the_top_on_the_structures_mesh": 0.0, "parting_C1–Si5_Å": 2.58, "bonded": "C to 1 Cu; Si to 4 Cu; N to 1 Cu"}, "after": {"eV_against_the_top_on_the_structures_mesh": -0.53, "parting_C1–Si5_Å": 5.17, "bonded": "C to 3 Cu; Si to 4 Cu; N to 1 Cu"}}, "at_the_top": {"bonds_to_the_slab_Å": {"C1–Cu(s)": [2.12], "Si5–Cu(s)": [2.18, 2.21, 2.39, 2.52], "N12–Cu(s)": [2.14]}, "own_bonds_Å": {"Si5–N6": 1.77, "N6–C7": 1.38, "C7–C8": 1.51, "C7–N12": 1.31, "N12–C13": 1.49, "C13–C15": 1.53, "C13–C19": 1.53, "N6–C23": 1.49, "C23–C25": 1.53, "C23–C29": 1.53}, "bader_charge_e": 0.16, "bader_charges_e": {"C1": -0.28, "Si5": 1.14, "N6": -1.42, "C7": 1.0, "C8": 0.02, "N12": -1.11, "C13": 0.32, "C15": 0.02, "C19": 0.01, "C23": 0.34, "C25": 0.01, "C29": 0.02}, "work_function_eV": {"clean": 5.04, "with_it": 3.6}, "d_band_centre_of_the_bonded_atoms_when_clean_eV": -2.45, "largest_move_of_a_slab_atom_Å": 0.55, "wavenumbers_cm-1": "140i 32 48 57 62 72 96 113 125 132 150 167 182 183 189 200 221 235 251 273 283 298 317 341 375 407 415 454 469 487 571 572 631 681 694 761 858 862 896 899 911 929 931 990 1008 1031 1104 1115 1120 1134 1138 1161 1162 1284 1295 1300 1316 1336 1347 1351 1356 1368 1368 1372 1385 1418 1424 1427 1427 1430 1442 1443 1447 1450 1457 1537 2732 2834 2928 2928 2936 2942 2957 2974 2982 2991 2997 3003 3006 3008 3010 3011 3014 3015 3058 3136", "structure_Å": "C1 0.00 0.00 2.19; H2 0.57 0.94 2.03; H3 0.64 -0.68 2.76; H4 -0.90 0.28 2.76; Si5 -1.43 -2.05 1.52; N6 -1.23 -2.59 3.19; C7 -0.01 -3.12 3.55; C8 0.18 -3.47 5.00; H9 1.19 -3.81 5.21; H10 -0.52 -4.27 5.30; H11 -0.03 -2.60 5.64; N12 0.92 -3.26 2.63; C13 2.32 -3.63 2.96; H14 2.82 -3.60 1.97; C15 3.05 -2.57 3.79; H16 2.70 -2.49 4.82; H17 4.13 -2.82 3.81; H18 2.95 -1.58 3.31; C19 2.50 -5.07 3.43; H20 1.92 -5.75 2.79; H21 3.56 -5.35 3.32; H22 2.22 -5.25 4.48; C23 -2.41 -2.68 4.10; H24 -2.03 -2.64 5.13; C25 -3.34 -1.48 3.92; H26 -4.15 -1.54 4.67; H27 -3.82 -1.47 2.93; H28 -2.81 -0.53 4.06; C29 -3.15 -4.01 3.89; H30 -3.58 -4.05 2.87; H31 -2.48 -4.87 4.00; H32 -3.97 -4.11 4.61; Cu(s) -0.34 -0.65 0.20; Cu(s) -1.88 -3.35 -0.16; Cu(s) -3.02 -0.97 0.10; Cu(s) 0.62 -3.11 0.51"}}, "notes": ["Whatever has over nine atoms other than H is in a wider cell than the rest. Each energy is taken against its own cell's clean slab."], "run_times": ["a search for a fragment's poses with the learned potential PET-MAD (132 atoms): 1,357 s on 16 vCPUs (Intel Xeon).", "a search for a step's saddles with the learned potential PET-MAD (132 atoms): 2,321 s on 16 vCPUs (Intel Xeon).", "rev-vdW-DF2 search for a saddle and its ends in our DFT code, with the learned potential PET-MAD choosing the steps, 2 runs (132 atoms): 1,623 to 1,984 s each on 16 vCPUs (AMD EPYC).", "rev-vdW-DF2 relaxation of a slab in our DFT code (100 atoms): 52 s on 16 vCPUs (AMD EPYC).", "rev-vdW-DF2 single point on a slab in our DFT code, with a search for lower electronic states, 3 runs (100 to 132 atoms): 37 to 1,625 s each on 16 vCPUs (AMD EPYC, Intel Xeon).", "r²SCAN+rVV10 single point on a slab in our DFT code, with a search for lower electronic states, 2 runs (100 to 132 atoms): 196 to 658 s each on 16 vCPUs (AMD EPYC, Intel Xeon).", "optB88-vdW single point on a slab in our DFT code, with a search for lower electronic states, 2 runs (100 to 132 atoms): 139 to 556 s each on 16 vCPUs (Intel Xeon).", "RPBE single point on a slab in our DFT code, with a search for lower electronic states, 2 runs (100 to 132 atoms): 89 to 145 s each on 16 vCPUs (Intel Xeon).", "searches for saddles and their ends with a learned potential, and not DFT (132 atoms): 16 s on one shared H100.", "rev-vdW-DF2 force constants of an adsorbate by finite differences in our DFT code, 6 runs (132 atoms): 977 to 3,971 s each on 16 vCPUs (AMD EPYC, Intel Xeon)."]}